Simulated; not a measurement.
{"formula": "Sr2Ge2Se5", "space_group": "P2_1/c", "property": "point defect", "of": {"defect": "Br on Se's site", "site": ["Se", "4e", 0.3224, 0.5079, 0.286]}, "method": {"name": "DD-RSH-CAM supercell at one k-point, with the atoms held where r²SCAN+rVV10 left them after a search in PBEsol, and corrected for its size", "program": "VASP 6.6.1, with our DFT code for the band gap and the permittivities, and pydefect 0.10.1 for the correction", "known_error": "Seventeen donors' levels were 0.19 eV from measured ones on average, but the six deeper than 0.1 eV were 0.4 off and the worst 1.7."}, "notes": ["Charges from +1 to −1 were calculated, in a supercell of 72 atoms whose images lie 12.1 Å apart. There, at one mean-value k-point, away from Γ, VASP relaxed twelve defect structures with PBEsol, and then, with r²SCAN+rVV10, the best at each charge that the defect held. A relaxation stops, often at its first step in the second functional, once it is predicted to gain under 4 meV more in the first or 8 meV in the second, and that gain is counted. One that runs out of steps may have up to 50 meV left. The size correction (after Kumagai and Oba) uses a static permittivity of 11.5 to 15.6 by axis. Of three sites it is on the one that is lowest at a charge of +1, by 0.54 and 0.73 eV in PBEsol. Its other charges were started only there, and on another site its levels may differ. Of the five sites that Se has, only three were calculated.", "Only the nearest neighbours are listed, so longer bonds may be left out.", "The remaining notes are on the crystal's structure and ground state.", "The gap in r²SCAN+rVV10 is typically 20 to 30% too narrow, by our tests."], "caution": "Some of these results are doubtful; see the notes after them.", "structure": {"cell": {"a": 8.451, "b": 12.29, "c": 12.094, "beta": 130.58}, "sites": [["Sr", "4e", 0.0142, 0.1625, 0.4685], ["Sr", "4e", 0.4597, 0.6971, 0.5211], ["Ge", "4e", 0.1589, 0.0507, 0.1638], ["Ge", "4e", 0.4861, 0.0195, 0.6879], ["Se", "4e", 0.0656, 0.2056, 0.2214], ["Se", "4e", 0.0996, 0.0887, 0.9406], ["Se", "4e", 0.253, 0.5575, 0.9575], ["Se", "4e", 0.3224, 0.5079, 0.286], ["Se", "4e", 0.4776, 0.7125, 0.7928]], "relaxed_in": "r²SCAN+rVV10", "starting_structure": "a calculated one from the Materials Project"}, "values": {"host_band_gap_eV": 2.53, "stable_charges": null, "transition_levels": [{"charges": "+1/-1", "above_valence_band_eV": null, "below_conduction_band_eV": null}]}, "ground_state": {"method": "r²SCAN+rVV10", "program": "our DFT code", "energy_above_hull_meV_per_atom": 0, "magnetic_order": "none"}, "notes_on_the_results": {"notes": ["VASP then ran DD-RSH-CAM on two of the defect's structures and on the perfect cell, with the atoms held. Those are the states that were stable in r²SCAN or might become so, and the hybrid hasn't tested any other charge. The valence-band top is the perfect cell's highest level, moved by r²SCAN's step from its k-point to the true top, and the gap of 2.5 eV is DD-RSH-CAM's by our DFT code. DD-RSH-CAM's share of exact exchange falls from 100% at short range to 14% at long range, which is the inverse of the crystal's electronic permittivity, and is half way between at 0.4 Å.", "As the Fermi level rises through the gap, the defect's charge seems to go from +1 to −1. (+1/−1) isn't settled: at a charge of 0, the search for a trapped electron found only one that has at most a quarter of its orbital on any one atom, and whose depth this method can't give. Whatever that state's energy, the charges +1 and −1 cross 2.28 eV above the valence-band top and 0.25 eV below the conduction-band bottom, so the donor level is at least that deep. The charge of −1 may not be stable at all, since the state at a charge of 0 may lie lower.", "Counting from the valence-band top, the study from r²SCAN+rVV10's energies, in HSE06's gap of 2.1 eV, has (+1/−1) unsettled at 1.88 eV.", "At a charge of +1, it has 3 Sr at 3.07 to 3.14 Å, 1 Ge at 3.40 Å and 4 Se at 3.54 to 3.72 Å, where Se had 1 Ge at 2.36 Å, 3 Sr at 3.10 to 3.25 Å and 4 Se at 3.61 to 3.84 Å, and one Ge atom has moved 1.0 Å away from the defect's site. At a charge of −1, it has 1 Ge at 2.89 Å, 4 Sr at 3.10 to 3.48 Å and 2 Se at 3.37 to 3.45 Å, where Se had 1 Ge at 2.36 Å and 4 Sr at 3.10 to 3.59 Å, and lies 0.6 Å off the site, and one Ge atom has moved 1.1 Å off its site."]}, "run_times": {"this_property": ["Our DFT code, r²SCAN DFPT permittivity and Born charges with their ground state (36 atoms, 24 k-points, further k-points of its own for the field's response): 2.6 min on 16 vCPUs (AMD EPYC).", "Our DFT code, RPA@r²SCAN dielectric matrix at one q-point with its ground state (36 atoms, 1 k-point, 3,980 empty bands, 100 eV screening cutoff): 4.9 min on 16 vCPUs (AMD EPYC).", "Our DFT code, DD-RSH-CAM single point (36 atoms, 8 k-points): 4.0 min on 32 vCPUs (Intel Xeon).", "Our DFT code, DD-RSH-CAM's screened stand-in single point with band energies (36 atoms, 8 k-points, bands at 2 k-points): 22 min on 32 vCPUs (Intel Xeon).", "Our DFT code, r²SCAN single point (36 atoms, 12 k-points): 48 s on 4 vCPUs (AMD EPYC).", "Our DFT code, r²SCAN single point (36 atoms, 54 k-points): 38 s on 16 vCPUs (AMD EPYC).", "Our DFT code, r²SCAN single point with band energies, 3 runs (36 atoms, 12 k-points): from 33 s (bands at 29 k-points) to 57 s (bands at 54 k-points) on 16 vCPUs (AMD EPYC), summing to 2.0 min.", "Our DFT code, HSE06 single point with band energies (36 atoms, 8 k-points, bands at 2 k-points): 6.0 min on 32 vCPUs (AMD EPYC).", "Our DFT code, r²SCAN single point with band energies (36 atoms, 24 k-points, bands at 4 k-points): 19 s on 16 vCPUs (AMD EPYC).", "Our DFT code, r²SCAN DFPT Γ-point phonons, permittivity and Born charges with their ground state (36 atoms, 24 k-points, further k-points of its own for the field's response): 7.3 min on 16 vCPUs (AMD EPYC).", "pydefect, finite-size charge corrections, 29 runs: 2 to 5 s each on 4 vCPUs (AMD EPYC), summing to 76 s.", "Its runs, timed or not, include those on the perfect crystal, and the semilocal search for the defect's structures."]}}